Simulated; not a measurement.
{"formula": "AgCuHgSiSe4", "space_group": "I-4", "property": "self-trapping of a carrier as a small polaron", "of": {"carrier": "hole"}, "method": {"name": "r²SCAN supercell at one k-point, searched from several distortions in PBEsol, with the carrier's self-interaction avoided by taking its energy from an orbital of the distorted, neutral cell and its forces from a run with a twentieth of it", "program": "VASP 6.6.1, with our DFT code for the permittivities", "known_error": "In 34 cases in oxides and halides, of which only three were free holes, it agreed with measurement on whether a carrier traps itself."}, "notes": ["A starting distortion around a single atom was calculated for Se and Cu, and for no other element.", "Only a few of the crystal's bonds and sites were distorted, so a trap elsewhere isn't ruled out.", "The values leave out spin–orbit coupling.", "The remaining notes are on the crystal's structure and ground state.", "r²SCAN puts Cu's and Ag's filled d levels too high, so such a compound's gap is typically 0.6 to 1.1 eV too narrow, and can close."], "structure": {"cell": {"a": 5.864, "c": 11.209}, "sites": [["Ag", "2a", 0, 0, 0], ["Cu", "2b", 0, 0, 0.5], ["Hg", "2c", 0, 0.5, 0.25], ["Si", "2d", 0, 0.5, 0.75], ["Se", "8g", 0.2034, 0.2641, 0.6251]], "relaxed_in": "r²SCAN", "starting_structure": "a calculated one from the Open Quantum Materials Database"}, "values": {"trapping_energy_eV": 0.0}, "ground_state": {"method": "r²SCAN", "program": "our DFT code", "energy_above_hull_meV_per_atom": 8, "magnetic_order": "none"}, "notes_on_the_results": {"notes": ["The supercell has 48 atoms, and its images lie 10.8 Å apart. In that cell, at one mean-value k-point, away from Γ, VASP relaxed four starting distortions with PBEsol, in which none bound the hole, and then the likeliest of them with r²SCAN. In r²SCAN, at that k-point, the undistorted cell's highest filled orbital is 46% on Cu, 41% on Se and 11% on Ag, counting only what lies within spheres about the atoms.", "No self-trapped hole was found. From the likeliest starting structure it spread too far to count as localised in both functionals, even when the forces that it exerts on the atoms were artificially increased. So the trapping energy is given as 0. A large polaron, wider than the cell, isn't ruled out."]}, "run_times": {"this_property": ["Our DFT code, r²SCAN single point (8 atoms, 4×4×4 k-mesh): 10 s on 4 vCPUs (AMD EPYC).", "Our DFT code, r²SCAN DFPT permittivity and Born charges with their ground state (8 atoms, 4×4×4 k-mesh): 3.9 min on 16 vCPUs (AMD EPYC).", "Our DFT code, r²SCAN DFPT Γ-point phonons with their ground state (8 atoms, 4×4×4 k-mesh): 9.1 min on 16 vCPUs (AMD EPYC)."]}}